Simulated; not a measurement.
{"formula": "Li2AgI3", "space_group": "Cc", "property": "electric field gradients and quadrupole couplings", "method": {"name": "r²SCAN+rVV10", "program": "dft", "known_error": "In our tests on 74 crystals, 83 quadrupole couplings of various elements lay typically 10% from the measured ones, and within 25% four times in five, though small ones can be far off."}, "notes": ["The gradients are for atoms at rest. Vzz is the tensor's principal value of largest size. A coupling is the size of eQVzz/h, for the isotope's tabulated quadrupole moment Q (Stone, IAEA, INDC(NDS)-0833, 2021). A site's number counts its element's sites in the structure's order.", "Spin–orbit coupling is left out, which can move the gradients at and beside I. In our tests it moved some heavy elements' by next to nothing, and Bi's in Bi₂Se₃ by over half.", "The remaining notes are on the crystal's structure and ground state.", "r²SCAN+rVV10 puts Cu's and Ag's filled d levels too high, so such a compound's gap is typically 1 to 2 eV too narrow, and can close.", "With spin–orbit coupling a gap in r²SCAN+rVV10 is usually too narrow, so it needn't be nearer the real one than the gap without."], "caution": "Some of these results are doubtful; see the notes after them.", "structure": {"cell": {"a": 7.826, "b": 13.567, "c": 7.848, "beta": 109.5}, "sites": [["Li", "4a", 0, 0.0825, 0], ["Li", "4a", 0.0029, 0.2489, 0.5003], ["Ag", "4a", 0.0027, 0.4144, 0.0022], ["I", "4a", 0.3715, 0.0874, 0.1191], ["I", "4a", 0.374, 0.2557, 0.6299], ["I", "4a", 0.3864, 0.4165, 0.1298]], "relaxed_in": "r²SCAN+rVV10", "starting_structure": "a calculated one from the Alexandria database"}, "values": {"sites": {"Li1": {"Vzz_1e21_V_per_m2": -0.007, "asymmetry": 0.57, "isotope": "7Li", "quadrupole_coupling_size_MHz": 0.0064, "highest_NQR_line_MHz": 0.0034}, "Li2": {"Vzz_1e21_V_per_m2": 0.0}, "Ag": {"Vzz_1e21_V_per_m2": 0.31, "asymmetry": 0.22}, "I1": {"Vzz_1e21_V_per_m2": -10.8, "asymmetry": 0.84, "Vzz_axis": "at 33° to its shortest bond (to Li)", "isotope": "127I", "quadrupole_coupling_size_MHz": 180, "highest_NQR_line_MHz": 49.0}, "I2": {"Vzz_1e21_V_per_m2": 10.7, "asymmetry": 0.05, "Vzz_axis": "towards a neighbouring Ag", "isotope": "127I", "quadrupole_coupling_size_MHz": 178, "highest_NQR_line_MHz": 53.3}, "I3": {"Vzz_1e21_V_per_m2": 10.8, "asymmetry": 0.06, "Vzz_axis": "towards a neighbouring Ag", "isotope": "127I", "quadrupole_coupling_size_MHz": 180, "highest_NQR_line_MHz": 54.1}}}, "ground_state": {"method": "r²SCAN+rVV10", "program": "dft", "energy_above_hull_meV_per_atom": 10, "magnetic_order": "none"}, "notes_on_the_results": {"notes": ["By Löwdin's projections, I1's p orbital along the axis of Vzz holds 1.90 electrons, and the two across it 1.85 each on average; I2's p orbital along the axis of Vzz holds 1.84 electrons, and the two across it 1.90 each on average; I3's p orbital along the axis of Vzz holds 1.84 electrons, and the two across it 1.90 each on average. These counts move charge from anions to cations, so they compare only between sites with like neighbours, and to about 0.03 electron. In our tests an imbalance of under 0.2 electron followed the gradient poorly.", "At Li2, Vzz is under 0.005 in size, and is counted as zero.", "Where the asymmetry is near 1, Vzz's sign and axis say little."]}, "run_times": {"this_property": ["r²SCAN+rVV10 single point with electric field gradients (12 atoms, 108 k-points): 19 s on 16 vCPUs (Intel Xeon).", "r²SCAN+rVV10 single point (12 atoms, 108 k-points): 17 s on 16 vCPUs (AMD EPYC).", "Together these used 9.6 vCPU-minutes."]}}